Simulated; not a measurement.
{"formula": "BaPt2CuZn4", "space_group": "R-3m", "property": "orbital make-up of the electronic states", "method": {"name": "r²SCAN, with Löwdin's projections of the states", "program": "our DFT code", "known_error": "In our tests on 61 crystals, our DFT code and VASP agreed within 0.05 eV on a centre and 1 point on a share nine times in ten, but another choice of orbitals often changes a share by 10 to 60% of itself, and typically moves a centre by 0.1 eV, or by 0.3 for an early metal's d and 0.7 for a metal's p."}, "notes": ["Our DFT code projects the states on free atoms' orbitals, made orthogonal by Löwdin's method, and our own script averages over energy, so counts and shares are approximate.", "A shell's centre is the mean energy of the middle 80% of its filled states, over all its element's atoms, and its marks are the means around their 10% and 90% points. Its count includes its share of the bonds, so a formally empty shell has one too.", "In our tests against measurement (in arXiv:1505.05245 and arXiv:2007.11150), r²SCAN put the d states of Zn and Cd 1.6 to 3.2 eV too high.", "Energies are from the Fermi level, and states are counted down to −12 eV, or −17 for Ba 5p and Zn 3d. A shell may have gaps between its marks, so its centre is a mean and needn't be a level. Weight in a distant band can pull a mark far out, and the centre too.", "Densities of states are of both spins, and are converged to about 5%, except beside narrow peaks and in dips. Those at the Fermi level are averaged over about 0.1 eV, so beside a steep edge they take in its tail.", "The empty d shell of Ba is projected on for the shares, and not for the counts.", "The d shell of Ba is wide enough to take in part of the neighbours' states, so its weight at the Fermi level can be too high.", "These states are calculated without spin–orbit coupling, which would split Ba 5p and Pt 5d."], "caution": "Some of these results are doubtful; see the notes after them.", "values": {"filled_shells": {"Ba 5p": {"electrons_per_atom": 6.0, "centre_eV": -13.83, "lower_mark_eV": -14.1, "upper_mark_eV": -13.7}, "Pt 5d": {"electrons_per_atom": 9.4, "centre_eV": -3.35, "lower_mark_eV": -5.7, "upper_mark_eV": -2.1}, "Cu 3d": {"electrons_per_atom": 9.8, "centre_eV": -3.27, "lower_mark_eV": -4.7, "upper_mark_eV": -2.4}, "Zn 3d": {"electrons_per_atom": 10.0, "centre_eV": -7.47, "lower_mark_eV": -7.9, "upper_mark_eV": -6.8}}, "states_at_the_fermi_level_per_eV_per_atom": 0.53, "mean_states_per_eV_per_atom_in_ranges_from_the_fermi_level": {"−1.5 to 0 eV": 0.34, "−0.3 to 0 eV": 0.4, "0 to 0.3 eV": 0.48, "0 to 1.5 eV": 0.42}, "shares_at_the_fermi_level_percent": {"Ba 5d": 32, "Pt 5d": 15, "Cu 3d": 2, "Zn 3d": 1, "the rest": 51}, "states_at_the_fermi_level_per_eV_per_atom_of_its_element": {"Ba 5d": 1.33, "Pt 5d": 0.31, "Cu 3d": 0.071, "Zn 3d": 0.01}}, "structure": {"cell": {"a": 4.282, "c": 27.987}, "sites": [["Ba", "3a", 0, 0, 0], ["Pt", "6c", 0, 0, 0.2277], ["Cu", "3b", 0, 0, 0.5], ["Zn", "6c", 0, 0, 0.1339], ["Zn", "6c", 0, 0, 0.4136]], "relaxed_in": "r²SCAN", "starting_structure": "a calculated one from the Alexandria database"}, "ground_state": {"method": "r²SCAN", "program": "our DFT code", "energy_above_hull_meV_per_atom": 92, "magnetic_order": "none"}, "notes_on_the_results": {"notes": ["Within 1.5 eV of the Fermi level the density of states, per eV and atom and averaged over about 0.1 eV, is highest (0.53) at the Fermi level. Within 1.5 eV of the Fermi level it is lowest (0.21) at the lower end of that range.", "The rest of the states lies in shells that aren't named, such as most elements' outer s, or in no orbital, as between the atoms. At the Fermi level it is so large that the named shells are a poor description. Most metals' empty p shells aren't projected on, so their neighbours' counts and shares take in part of that weight."]}, "run_times": {"this_property": ["Our DFT code, r²SCAN single point with density of states, 4 runs (8 atoms, 18×18×18 k-mesh for the density of states, spin-polarised): from 2.1 min (10×10×10 k-mesh) to 4.7 min (15×15×15 k-mesh) on 16 vCPUs (Intel Xeon), summing to 14 min.", "Of these, the runs added for the analysis of the shells (methods run: r²SCAN) used 1.9 vCPU-hours.", "Of these, the runs added for the analysis of the Fermi level (methods run: r²SCAN) used 1.8 vCPU-hours.", "A calculation may also rest on runs that weren't added for it."]}}